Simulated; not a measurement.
{"formula": "SrAg2CuF6", "space_group": "P2_1/c", "property": "refractive index and optical absorption", "method": {"name": "r²SCAN by independent particles, moved to HSE06's gap, without excitons, local fields, phonons or spin–orbit coupling", "program": "dft", "known_error": "We have no test on magnets, and in our tests on 54 other crystals with direct gaps over 1.2 eV, it missed the refractive index measured below the gap by 3% on average."}, "notes": ["The onsets share the error of HSE06's gap. In our tests on 44 magnetic insulators of 3d metals, HSE06 missed the measured gap, mostly an edge of absorption, by 0.7 eV on average, and was usually too wide.", "Coordinates of k are in the reciprocal axes of the conventional cell.", "The remaining notes are on the crystal's structure and ground state.", "r²SCAN can choose the wrong magnetic order, or give one to a crystal that really has none."], "caution": "Some of these results are doubtful; see the notes after them.", "values": {"refractive_index_at_long_wavelengths": 1.58, "electronic_permittivity": 2.51, "refractive_index_at_589_nm": 1.6, "refractive_index_at_589_nm_by_polarisation": {"at 59° from a": 1.58, "along b": 1.61, "at 29° from c": 1.61}, "birefringence_at_long_wavelengths": 0.03, "birefringence_at_589_nm": 0.034, "abbe_number": 52, "onset_of_direct_absorption_at_1_per_μm_eV": 3.89, "onset_above_band_gap_eV": 0.11, "onset_of_direct_absorption_at_10_per_μm_eV": 7.38, "direct_absorption_at_589_nm_per_μm": 0, "efficiency_of_an_ideal_solar_cell_0.5_μm_thick_by_direct_absorption_percent": 0.1}, "structure": {"cell": {"a": 5.783, "b": 5.82, "c": 10.099, "beta": 120.03}, "sites": [["Ag", "4e", 0.2803, 0.0501, 0.759], ["Sr", "2a", 0, 0, 0], ["Cu", "2d", 0.5, 0, 0.5], ["F", "4e", 0.1259, 0.0695, 0.2616], ["F", "4e", 0.3093, 0.6857, 0.0699], ["F", "4e", 0.3975, 0.2308, 0.07]], "relaxed_in": "r²SCAN", "starting_structure": "a calculated one from the Alexandria database"}, "ground_state": {"method": "r²SCAN", "program": "dft", "energy_above_hull_meV_per_atom": 72, "magnetic_order": "ferromagnetic", "kind_of_order_is_decided_in_this_method": false}, "notes_on_the_results": {"notes": ["Every transition is moved up by 2.39 eV, which makes the least direct gap 3.87 eV, as in HSE06. The band gap in HSE06 is 3.78 eV, and without phonons nothing is absorbed between the two.", "The transition across r²SCAN's least direct gap, at the zone-boundary point k = (0.5, 0.5, 0), is forbidden or nearly so: its Kane energy 2|p|²/m is under 0.01 eV. No transition at that point up to 3.0 eV higher has a mean Kane energy of 1 eV.", "The polarisations' onsets lie close together: their spread, from where one reaches 1 per μm to where all do, is 0.03 eV.", "Up to 11 eV, the mean ε₂, smoothed by 0.1 eV, has peaks of 0.35 at 4.8 eV, 1.2 at 7.7 eV and 1.6 at 8.7 eV.", "The shift exceeds the gap that it corrects, so the strength of the absorption near the edge is uncertain. Where that absorption is strong, the index is uncertain too, even at long wavelengths. In a magnet one shift for all transitions is crude, and those within an ion's own shell, which colour many such crystals, are missing.", "The remaining notes are on the crystal's structure and ground state.", "The magnetic order is undecided, since the lowest states are too close to rank with confidence.", "The gap depends on the order: in r²SCAN and on the same k-points, another state, with opposed spins and no net moment, has a gap that is 0.08 eV wider.", "Without a U, the gap in r²SCAN of a compound with moments on an open d shell can be several times too narrow."]}, "run_times": {"this_property": ["HSE06 single point with band energies (20 atoms, 24 k-points, bands at 6 k-points, spin-polarised): 55 s on 16 vCPUs (AMD EPYC).", "r²SCAN single point with independent-particle optics (20 atoms, 160 k-points, 80-point k-mesh for the optics, 183 bands, k·p interpolation between the k-points, spin-polarised): 72 s on 16 vCPUs (AMD EPYC).", "r²SCAN single point with independent-particle optics (20 atoms, 160 k-points, 1 k-point for the optics, 37 empty bands, spin-polarised): 59 s on 16 vCPUs (AMD EPYC).", "Together these used 50 vCPU-minutes."]}}